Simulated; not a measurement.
{"formula": "ZnIn2TeS3", "space_group": "P1", "property": "band gap", "method": {"name": "HSE06, without phonons or spin–orbit coupling, but for the values that name the coupling", "program": "dft", "known_error": "In our tests on 150 semiconductors to which it gave 1 to 4 eV, HSE06 missed the measured gap by 0.3 eV on average, and was up to about 1 eV too narrow in ionic ones."}, "notes": ["The change that spin–orbit coupling makes to the gap is from HSE06 made self-consistent with it.", "In our tests on 16 gaps under 4 eV, HSE06 with the coupling was 0.2 eV narrower than measured on average, and it can be 1 eV narrower in an ionic crystal."], "structure": {"cell": {"a": 5.636, "b": 5.672, "c": 6.837, "alpha": 112.42, "beta": 112.2, "gamma": 91.64}, "sites": [["Zn", "1a", 0, 0, 0], ["In", "1a", 0.5124, 0.4818, 0.9941], ["In", "1a", 0.7378, 0.2176, 0.4791], ["Te", "1a", 0.1402, 0.6466, 0.703], ["S", "1a", 0.3581, 0.3534, 0.2422], ["S", "1a", 0.6344, 0.0946, 0.7533], ["S", "1a", 0.8934, 0.8575, 0.2417]], "relaxed_in": "r²SCAN+rVV10", "starting_structure": "a calculated one from the Open Quantum Materials Database"}, "values": {"band_gap_eV": 2.02, "gap_type": "direct", "valence_top_at": "Γ", "conduction_bottom_at": "Γ", "least_direct_gap_eV": 2.02, "band_gap_with_spin_orbit_eV": 1.97, "least_direct_gap_with_spin_orbit_eV": 1.97}, "ground_state": {"method": "r²SCAN+rVV10", "program": "dft", "energy_above_hull_meV_per_atom": 46, "band_gap_eV": 1.52, "band_gap_with_spin_orbit_eV": 1.48, "magnetic_order": "none"}, "run_times": {"this_property": ["HSE06 single point with band energies (7 atoms, 4×4×4 k-mesh, bands at 1 k-point): 25 s on 16 vCPUs (AMD EPYC).", "HSE06 single point (7 atoms, 3×3×3 k-mesh): 11 s on 16 vCPUs (AMD EPYC).", "HSE06+SOC single point (7 atoms, 3×3×3 k-mesh): 42 s on 16 vCPUs (AMD EPYC).", "Together these used 21 vCPU-minutes."]}}